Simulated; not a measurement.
{"series": "Selective deposition: a molecule's loss from a layer of pyrrole on bare W(110), by each co-reactant", "what_changes": "the co-reactant", "about": "These values are gathered from the members' own records, and the series may have further members that aren't given here. A pair of members is compared in the methods that have both. The methods disagree on it if two put it in opposite orders, each by more than any stated margin, and it's otherwise too close to tell if one is within that margin. Signs are counted likewise. A percentage is null where the mean size is within the margin. Agreement between methods doesn't show that they're right.", "quantities": [{"quantity": "the energy of the fastest reaction's top, from the reactants, in eV", "methods_and_checks": ["Each member is the first loss from one small, full layer, of a molecule from its better-held half (or of the nearest pairs, for a disulfide). A molecule's going back as it came is left out of the losses by heat. Which sorts were searched depends on what lies near those molecules, such as a proton of the face's, so a difference between members may be their packings' doing. A lower path, or another reaction altogether, may exist. Plane-wave PAW DFT on slabs in the DFT code. Learned potentials proposed the structures, r²SCAN+rVV10 converged them, and any other method is a single point on those. Energies have no zero-point terms. The fastest of the searched reactions is taken for each member, by transition-state theory at 250 °C and 10 Pa, so its sort can change along the series. No rate can exceed the gas's collisions with a site. A star marks what is bound to the surface, and an amorphous face is one small patch, whose sites may not be typical. A product can fall back until its by-product leaves, or until a further step uses it up, which is assumed to take a second. An H atom that splits off an arriving molecule on a metal is assumed not to return. This method's transition states missed our check against measurements: r²SCAN+rVV10 put 18 of 19, mostly of small molecules on silicon and metals, lower against the gas than experiments do, and was off by 0.38 eV on average (76% of their mean size, or 3.7 decades in a rate at 250 °C), and rev-vdW-DF2 by 0.30 eV (59%). A second check judged r²SCAN+rVV10's mean errors by pass marks that we fixed beforehand. Its measurements are mostly of small molecules, and its desorptions mostly of weakly bound ones, near 200 K. The 55 free-energy barriers to desorption from metals were 22% off, mostly too high, which passes, but is no better than guessing one value for all (rev-vdW-DF2 was 30% off, mostly too low, and misses). Without Au and Ag r²SCAN+rVV10's error is 32%, which would miss. The 31 on bare oxides and graphite were 18% off, which passes (rev-vdW-DF2 was 29% off, and misses). The 20 prefactors of desorption were 1.5 decades off, mostly too high, which only just passes, but is no better than guessing one value for all. The 16 free-energy barriers to a first reaction on metals were 26% off, mostly too low, which misses (rev-vdW-DF2 was 26% off, mostly too low, and misses). The 14 free-energy barriers to a layer's decomposition on metals were 51% off, mostly too high, which misses, and is no better than guessing one value for all (rev-vdW-DF2 was 50% off, and misses). The worst was four times too high, in a perfect layer that left its fragments no free site, and 3 more layers gave no value. The 10 chances that a precursor reacts at a collision were 4.2 decades off, too high in 8, which misses, and is no better than guessing one value for all (rev-vdW-DF2 was 4.0 decades off, too high in 8, and misses). About half of those references are our estimates from the dose that saturates a face, whereas the calculation is for its best site. The 12 chances that H₂ or CH₄ reacts at a collision with a metal were 1.6 decades off, too high in 12, which passes (rev-vdW-DF2 was 1.0 decades off, too high in 10, and passes). The 43 full layers' densities were 27% off, which misses. On metals the outcome was right for 42 of 43 molecules that react on heating, and 18 of 27 that leave whole, which misses. Another 5 of its slowest cases hadn't ended. No rate was checked for a precursor of Mo, Ru or Hf, on a native oxide, or for any precursor on a layer. These are calculated steps on ideal slabs, and no forecast of whether or where a film grows, even where the methods agree. A rule that we built on such steps called 22 of 50 published cases of selective deposition rightly (44%), where always saying “no selectivity” gets 25."], "members": [{"member": "H₂ [hydrogen]", "note": "C₄H₄N* + H₂ → pyrrole + H*. Its saddle is very loose, or another motion's. Its cell is the wider one. The layer is crowded, in that its weakest molecule gains 1.8 eV less than a lone one in r²SCAN+rVV10. Any one molecule's loss can relieve that, so a fast loss may only thin the layer.", "r²SCAN+rVV10": 0.78, "rev-vdW-DF2": 0.86, "optB88-vdW": 0.99}, {"member": "H₂O [water]", "note": "C₄H₄N* + H₂O → pyrrole + OH*. In r²SCAN+rVV10 its products lie 0.25 eV above that top, which can matter more to its rate. Its cell is the wider one. The layer is crowded, in that its weakest molecule gains 1.8 eV less than a lone one in r²SCAN+rVV10. Any one molecule's loss can relieve that, so a fast loss may only thin the layer. ", "r²SCAN+rVV10": 0.21, "rev-vdW-DF2": 0.3, "optB88-vdW": 0.36}], "agreement": {"margin": 0.03, "all methods": {"on_each_member's_sign": {"agree": 2, "disagree": 0}, "on_each_pair's_order": {"agree": 1, "disagree": 0}}, "rev-vdW-DF2 against r²SCAN+rVV10": {"on_each_member's_sign": {"agree": 2, "disagree": 0}, "on_each_pair's_order": {"agree": 1, "disagree": 0}, "mean_difference": 0.085, "mean_absolute_difference_as_percent_of_the_mean_size": 17.2, "mean_absolute_difference_in_changes_between_members_as_percent_of_their_mean_size": 1.8}, "optB88-vdW against r²SCAN+rVV10": {"on_each_member's_sign": {"agree": 2, "disagree": 0}, "on_each_pair's_order": {"agree": 1, "disagree": 0}, "mean_difference": 0.18, "mean_absolute_difference_as_percent_of_the_mean_size": 36.4, "mean_absolute_difference_in_changes_between_members_as_percent_of_their_mean_size": 10.5}}}, {"quantity": "the fastest reaction's barrier from the bound molecule, in eV", "methods_and_checks": ["Each member is the first loss from one small, full layer, of a molecule from its better-held half (or of the nearest pairs, for a disulfide). A molecule's going back as it came is left out of the losses by heat. Which sorts were searched depends on what lies near those molecules, such as a proton of the face's, so a difference between members may be their packings' doing. A lower path, or another reaction altogether, may exist. Plane-wave PAW DFT on slabs in the DFT code. Learned potentials proposed the structures, r²SCAN+rVV10 converged them, and any other method is a single point on those. Energies have no zero-point terms. The fastest of the searched reactions is taken for each member, by transition-state theory at 250 °C and 10 Pa, so its sort can change along the series. No rate can exceed the gas's collisions with a site. A star marks what is bound to the surface, and an amorphous face is one small patch, whose sites may not be typical. A product can fall back until its by-product leaves, or until a further step uses it up, which is assumed to take a second. An H atom that splits off an arriving molecule on a metal is assumed not to return. This method's transition states missed our check against measurements: r²SCAN+rVV10 put 18 of 19, mostly of small molecules on silicon and metals, lower against the gas than experiments do, and was off by 0.38 eV on average (76% of their mean size, or 3.7 decades in a rate at 250 °C), and rev-vdW-DF2 by 0.30 eV (59%). A second check judged r²SCAN+rVV10's mean errors by pass marks that we fixed beforehand. Its measurements are mostly of small molecules, and its desorptions mostly of weakly bound ones, near 200 K. The 55 free-energy barriers to desorption from metals were 22% off, mostly too high, which passes, but is no better than guessing one value for all (rev-vdW-DF2 was 30% off, mostly too low, and misses). Without Au and Ag r²SCAN+rVV10's error is 32%, which would miss. The 31 on bare oxides and graphite were 18% off, which passes (rev-vdW-DF2 was 29% off, and misses). The 20 prefactors of desorption were 1.5 decades off, mostly too high, which only just passes, but is no better than guessing one value for all. The 16 free-energy barriers to a first reaction on metals were 26% off, mostly too low, which misses (rev-vdW-DF2 was 26% off, mostly too low, and misses). The 14 free-energy barriers to a layer's decomposition on metals were 51% off, mostly too high, which misses, and is no better than guessing one value for all (rev-vdW-DF2 was 50% off, and misses). The worst was four times too high, in a perfect layer that left its fragments no free site, and 3 more layers gave no value. The 10 chances that a precursor reacts at a collision were 4.2 decades off, too high in 8, which misses, and is no better than guessing one value for all (rev-vdW-DF2 was 4.0 decades off, too high in 8, and misses). About half of those references are our estimates from the dose that saturates a face, whereas the calculation is for its best site. The 12 chances that H₂ or CH₄ reacts at a collision with a metal were 1.6 decades off, too high in 12, which passes (rev-vdW-DF2 was 1.0 decades off, too high in 10, and passes). The 43 full layers' densities were 27% off, which misses. On metals the outcome was right for 42 of 43 molecules that react on heating, and 18 of 27 that leave whole, which misses. Another 5 of its slowest cases hadn't ended. No rate was checked for a precursor of Mo, Ru or Hf, on a native oxide, or for any precursor on a layer. These are calculated steps on ideal slabs, and no forecast of whether or where a film grows, even where the methods agree. A rule that we built on such steps called 22 of 50 published cases of selective deposition rightly (44%), where always saying “no selectivity” gets 25."], "members": [{"member": "H₂ [hydrogen]", "note": "C₄H₄N* + H₂ → pyrrole + H*. Its saddle is very loose, or another motion's. Its cell is the wider one. The layer is crowded, in that its weakest molecule gains 1.8 eV less than a lone one in r²SCAN+rVV10. Any one molecule's loss can relieve that, so a fast loss may only thin the layer.", "r²SCAN+rVV10": 1.04, "rev-vdW-DF2": 1.0, "optB88-vdW": 1.05}, {"member": "H₂O [water]", "note": "C₄H₄N* + H₂O → pyrrole + OH*. In r²SCAN+rVV10 its products lie 0.25 eV above that top, which can matter more to its rate. Its cell is the wider one. The layer is crowded, in that its weakest molecule gains 1.8 eV less than a lone one in r²SCAN+rVV10. Any one molecule's loss can relieve that, so a fast loss may only thin the layer. ", "r²SCAN+rVV10": 0.7, "rev-vdW-DF2": 0.73, "optB88-vdW": 0.83}], "agreement": {"margin": 0.03, "all methods": {"on_each_member's_sign": {"agree": 2, "disagree": 0}, "on_each_pair's_order": {"agree": 1, "disagree": 0}}, "rev-vdW-DF2 against r²SCAN+rVV10": {"on_each_member's_sign": {"agree": 2, "disagree": 0}, "on_each_pair's_order": {"agree": 1, "disagree": 0}, "mean_difference": -0.005, "mean_absolute_difference_as_percent_of_the_mean_size": 4.0, "mean_absolute_difference_in_changes_between_members_as_percent_of_their_mean_size": 20.6}, "optB88-vdW against r²SCAN+rVV10": {"on_each_member's_sign": {"agree": 2, "disagree": 0}, "on_each_pair's_order": {"agree": 1, "disagree": 0}, "mean_difference": 0.07, "mean_absolute_difference_as_percent_of_the_mean_size": 8.0, "mean_absolute_difference_in_changes_between_members_as_percent_of_their_mean_size": 35.3}}}, {"quantity": "the fastest reaction's effective free-energy barrier G at 250 °C and 10 Pa, in eV, such that its rate for a site is (kT/h) exp(−G/kT)", "methods_and_checks": ["Each member is the first loss from one small, full layer, of a molecule from its better-held half (or of the nearest pairs, for a disulfide). A molecule's going back as it came is left out of the losses by heat. Which sorts were searched depends on what lies near those molecules, such as a proton of the face's, so a difference between members may be their packings' doing. A lower path, or another reaction altogether, may exist. Plane-wave PAW DFT on slabs in the DFT code. Learned potentials proposed the structures, r²SCAN+rVV10 converged them, and any other method is a single point on those. Energies have no zero-point terms. The fastest of the searched reactions is taken for each member, by transition-state theory at 250 °C and 10 Pa, so its sort can change along the series. No rate can exceed the gas's collisions with a site. A star marks what is bound to the surface, and an amorphous face is one small patch, whose sites may not be typical. A product can fall back until its by-product leaves, or until a further step uses it up, which is assumed to take a second. An H atom that splits off an arriving molecule on a metal is assumed not to return. This method's transition states missed our check against measurements: r²SCAN+rVV10 put 18 of 19, mostly of small molecules on silicon and metals, lower against the gas than experiments do, and was off by 0.38 eV on average (76% of their mean size, or 3.7 decades in a rate at 250 °C), and rev-vdW-DF2 by 0.30 eV (59%). A second check judged r²SCAN+rVV10's mean errors by pass marks that we fixed beforehand. Its measurements are mostly of small molecules, and its desorptions mostly of weakly bound ones, near 200 K. The 55 free-energy barriers to desorption from metals were 22% off, mostly too high, which passes, but is no better than guessing one value for all (rev-vdW-DF2 was 30% off, mostly too low, and misses). Without Au and Ag r²SCAN+rVV10's error is 32%, which would miss. The 31 on bare oxides and graphite were 18% off, which passes (rev-vdW-DF2 was 29% off, and misses). The 20 prefactors of desorption were 1.5 decades off, mostly too high, which only just passes, but is no better than guessing one value for all. The 16 free-energy barriers to a first reaction on metals were 26% off, mostly too low, which misses (rev-vdW-DF2 was 26% off, mostly too low, and misses). The 14 free-energy barriers to a layer's decomposition on metals were 51% off, mostly too high, which misses, and is no better than guessing one value for all (rev-vdW-DF2 was 50% off, and misses). The worst was four times too high, in a perfect layer that left its fragments no free site, and 3 more layers gave no value. The 10 chances that a precursor reacts at a collision were 4.2 decades off, too high in 8, which misses, and is no better than guessing one value for all (rev-vdW-DF2 was 4.0 decades off, too high in 8, and misses). About half of those references are our estimates from the dose that saturates a face, whereas the calculation is for its best site. The 12 chances that H₂ or CH₄ reacts at a collision with a metal were 1.6 decades off, too high in 12, which passes (rev-vdW-DF2 was 1.0 decades off, too high in 10, and passes). The 43 full layers' densities were 27% off, which misses. On metals the outcome was right for 42 of 43 molecules that react on heating, and 18 of 27 that leave whole, which misses. Another 5 of its slowest cases hadn't ended. No rate was checked for a precursor of Mo, Ru or Hf, on a native oxide, or for any precursor on a layer. These are calculated steps on ideal slabs, and no forecast of whether or where a film grows, even where the methods agree. A rule that we built on such steps called 22 of 50 published cases of selective deposition rightly (44%), where always saying “no selectivity” gets 25."], "members": [{"member": "H₂ [hydrogen]", "note": "C₄H₄N* + H₂ → pyrrole + H*. Its saddle is very loose, or another motion's. In r²SCAN+rVV10 that rate is 10^-4.9 s⁻¹. Its cell is the wider one. The layer is crowded, in that its weakest molecule gains 1.8 eV less than a lone one in r²SCAN+rVV10. Any one molecule's loss can relieve that, so a fast loss may only thin the layer.", "r²SCAN+rVV10": 1.86, "rev-vdW-DF2": 1.95, "optB88-vdW": 2.08}, {"member": "H₂O [water]", "note": "C₄H₄N* + H₂O → pyrrole + OH*. In r²SCAN+rVV10 its products lie 0.25 eV above that top, which can matter more to its rate. In r²SCAN+rVV10 that rate is 10^-1.3 s⁻¹. Its cell is the wider one. The layer is crowded, in that its weakest molecule gains 1.8 eV less than a lone one in r²SCAN+rVV10. Any one molecule's loss can relieve that, so a fast loss may only thin the layer. ", "r²SCAN+rVV10": 1.49, "rev-vdW-DF2": 1.57, "optB88-vdW": 1.63}], "agreement": {"margin": 0.05, "all methods": {"on_each_member's_sign": {"agree": 2, "disagree": 0}, "on_each_pair's_order": {"agree": 1, "disagree": 0}}, "rev-vdW-DF2 against r²SCAN+rVV10": {"on_each_member's_sign": {"agree": 2, "disagree": 0}, "on_each_pair's_order": {"agree": 1, "disagree": 0}, "mean_difference": 0.085, "mean_absolute_difference_as_percent_of_the_mean_size": 5.1, "mean_absolute_difference_in_changes_between_members_as_percent_of_their_mean_size": 2.7}, "optB88-vdW against r²SCAN+rVV10": {"on_each_member's_sign": {"agree": 2, "disagree": 0}, "on_each_pair's_order": {"agree": 1, "disagree": 0}, "mean_difference": 0.18, "mean_absolute_difference_as_percent_of_the_mean_size": 10.7, "mean_absolute_difference_in_changes_between_members_as_percent_of_their_mean_size": 21.6}}}]}